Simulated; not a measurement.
{"formula": "Ba2Sr3CaTe6", "space_group": "C2/m", "property": "relaxed structure and formation energy", "method": {"name": "r²SCAN+rVV10", "program": "dft", "known_error": "On compounds with a large volume per atom in our tests, it missed measured formation enthalpies by 0.06 eV per atom and volumes by 1.7% on average. Its competing phases and elements may have used any of our builds. Put on one zero, their energies agreed within 0.13 meV per atom in nine of ten, but about one magnetic run in fifty ended in another state."}, "notes": ["A learned potential took the relaxation's first steps, and DFT finished it. No distortion of lower symmetry was looked for, except any that an order of spins or orbitals brings, so the crystal may be unstable against one.", "The values with spin–orbit coupling rest on a further run, with no atom moved. All the others leave it out.", "The hull is built from a list of measured and predicted phases of these elements, in the same method. Most of those were relaxed by a learned potential and then loosely by DFT, which in a few left the potential's cell as it was.", "A label such as Sr1 counts that element's sites, in the structure's order.", "The formation energy is relative to bcc Ba, fcc Sr (ferromagnetic in r²SCAN+rVV10, unlike the real metal; the moments lower that metal by about 8 meV per Sr atom), fcc Ca and trigonal Te.", "Our list of phases has no other structure of this formula, so none was compared.", "The gap in r²SCAN+rVV10 is typically 20 to 30% too narrow, by our tests.", "With spin–orbit coupling a gap in r²SCAN+rVV10 is usually too narrow, so it needn't be nearer the real one than the gap without."], "values": {"formation_energy_eV_per_atom": -2.022, "energy_above_hull_meV_per_atom": 24, "cohesive_energy_eV_per_atom": 4.32, "band_gap_eV": 1.94, "gap_is_direct": false, "least_direct_gap_eV": 2.09, "density_g_per_cm3": 4.85, "volume_Å3_per_atom": 38.29, "magnetic_order": "none", "formation_energy_with_spin_orbit_eV_per_atom": -2.014, "band_gap_with_spin_orbit_eV": 1.68, "least_direct_gap_with_spin_orbit_eV": 1.84, "dimensions_of_bonding": 3, "is_polar": false, "nearest_neighbours_Å": {"Ca–Te": 3.29, "Sr–Te": 3.3, "Ba–Te": 3.41}, "neighbours": {"Ba": "6 Te at 3.41 to 3.46 Å [BaTe₆ octahedron]", "Sr1": "6 Te (2 at 3.31 and 4 at 3.44 Å) [SrTe₆ octahedron]", "Sr2": "6 Te at 3.30 to 3.42 Å [SrTe₆ octahedron]", "Ca": "6 Te (2 at 3.29 and 4 at 3.31 Å) [CaTe₆ octahedron]", "Te1": "1 Ca at 3.29 Å, 3 Sr (2 at 3.30 and 1 at 3.42 Å) and 2 Ba at 3.42 Å", "Te2": "3 Sr (1 at 3.31 and 2 at 3.32 Å) and 3 Ba (2 at 3.45 and 1 at 3.46 Å)", "Te3": "2 Ca at 3.31 Å, 3 Sr (1 at 3.31 and 2 at 3.44 Å) and 1 Ba at 3.41 Å"}, "lowest_mixture_of_other_formulas": [{"formula": "SrTe", "space_group": "Fm-3m", "share_of_atoms": 0.5, "formation_energy_eV_per_atom": -2.04, "structure_is_from": "the Materials Project"}, {"formula": "BaTe", "space_group": "Fm-3m", "share_of_atoms": 0.333, "formation_energy_eV_per_atom": -2.114, "structure_is_from": "the Materials Project"}, {"formula": "CaTe", "space_group": "Fm-3m", "share_of_atoms": 0.167, "formation_energy_eV_per_atom": -1.927, "structure_is_from": "the Materials Project"}], "energy_above_that_mixture_meV_per_atom": 24}, "structure": {"cell": {"a": 20.764, "b": 4.764, "c": 9.545, "beta": 103.29}, "sites": [["Ba", "4i", 0.3351, 0, 0.1694], ["Sr", "2a", 0, 0, 0], ["Sr", "4i", 0.3324, 0, 0.6644], ["Ca", "2c", 0, 0, 0.5], ["Te", "4i", 0.163, 0, 0.5723], ["Te", "4i", 0.1637, 0, 0.0914], ["Te", "4i", 0.4962, 0, 0.7387]], "relaxed_in": "r²SCAN+rVV10", "before_relaxation": {"source": "a calculated one from the Alexandria database", "space_group": "C2/m", "cell": {"a": 20.957, "b": 4.809, "c": 9.63, "beta": 103.29}, "sites": [["Ba", "4i", 0.3353, 0, 0.1702], ["Sr", "2a", 0, 0, 0], ["Sr", "4i", 0.3327, 0, 0.6649], ["Ca", "2c", 0, 0, 0.5], ["Te", "4i", 0.1629, 0, 0.5713], ["Te", "4i", 0.1635, 0, 0.0911], ["Te", "4i", 0.4962, 0, 0.7384]]}}, "notes_on_the_results": {"notes": ["Through its 6 Te, Ba shares edges with 4 Ba, 6 Sr and 2 Ca, and corners with 6 Sr. Through its 6 Te, Sr1 shares edges with 4 Ba, 6 Sr and 2 Ca, and corners with 2 Ba and 4 Ca. Through its 6 Te, Sr2 shares edges with 4 Ba, 6 Sr and 2 Ca, and corners with 5 Ba and 1 Ca. Through its 6 Te, Ca shares edges with 4 Ba, 6 Sr and 2 Ca, and corners with 6 Sr.", "No moments survive from a start with parallel spins.", "The band gap is indirect, from Γ to the zone-boundary point k = (1, 0, 0). The least direct gap lies at a point near k = (0.44, 0, 0). Here k is in the reciprocal axes of the conventional cell."]}, "run_times": {"relaxation_and_ground_state": ["The learned potential PET-MAD, first guess at the structure, which DFT may not use (12 atoms): 9 s on 4 vCPUs (Intel Xeon).", "r²SCAN+rVV10 single point, 2 runs (12 atoms): 10 s (15 k-points) and 23 s (24 k-points, spin-polarised) on 4 vCPUs (AMD EPYC).", "r²SCAN+rVV10 relaxation, 2 runs (12 atoms): 11 s (24 k-points, 5 steps) and 15 s (96 k-points, 2 steps) on 16 vCPUs (AMD EPYC).", "r²SCAN+rVV10 single point with band energies, 2 runs (12 atoms, 24 k-points): 12 s (bands at 74 k-points) and 13 s (bands at 54 k-points) on 16 vCPUs (AMD EPYC).", "r²SCAN+rVV10+SOC single point with band energies, 2 runs (12 atoms, 15 k-points): 17 s (bands at 12 k-points) and 25 s (with a search for the band edges over many further k-points) on 16 vCPUs (AMD EPYC).", "Together these used 28 vCPU-minutes."]}}